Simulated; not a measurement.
{"formula": "Ca2GaTaO6", "space_group": "C2/m", "property": "refractive index and optical absorption", "method": {"name": "r²SCAN by independent particles, moved to HSE06's gap, without excitons, local fields, phonons or spin–orbit coupling", "program": "dft", "known_error": "In our tests on 54 crystals with direct gaps over 1.2 eV, it missed the refractive index measured below the gap by 3% on average, while Abbe numbers were about a quarter too high, and absorption near the edge was often only half the measured."}, "notes": ["The onsets share the error of HSE06's gap. In our tests on 35 oxides of early transition metals to which it gave over 4 eV, HSE06's gap was always wider than the measured one, mostly an edge of absorption, by 1.0 eV on average.", "Coordinates of k are in the reciprocal axes of the conventional cell.", "The remaining notes are on the crystal's structure and ground state.", "In a wide-gap oxide of Ti, V, Nb, Ta, Mo or W, the gap in r²SCAN is typically 0 to 15% below the measured edge of absorption, by our tests."], "structure": {"cell": {"a": 9.424, "b": 5.478, "c": 5.473, "beta": 125.26}, "sites": [["Ca", "4i", 0.251, 0, 0.7656], ["Ga", "2a", 0, 0, 0], ["Ta", "2d", 0, 0.5, 0.5], ["O", "4i", 0.2507, 0, 0.341], ["O", "8j", 0.049, 0.2492, 0.7993]], "relaxed_in": "r²SCAN", "starting_structure": "a calculated one, made by putting other elements into a structure from the Materials Project or the Crystallography Open Database and relaxing it with the learned potential PET-OMat"}, "values": {"refractive_index_at_long_wavelengths": 1.99, "electronic_permittivity": 3.96, "refractive_index_at_589_nm": 2.03, "refractive_index_at_589_nm_by_polarisation": {"along b": 2.01, "nearly perpendicular to the bc plane": 2.03, "at 6° from c": 2.04}, "birefringence_at_long_wavelengths": 0.021, "birefringence_at_589_nm": 0.021, "abbe_number": 40, "onset_of_direct_absorption_at_1_per_μm_eV": 6.16, "onset_above_band_gap_eV": 0.44, "onset_of_direct_absorption_at_10_per_μm_eV": 6.35, "direct_absorption_at_589_nm_per_μm": 0, "efficiency_of_an_ideal_solar_cell_0.5_μm_thick_by_direct_absorption_percent": 0.0}, "ground_state": {"method": "r²SCAN", "program": "dft", "energy_above_hull_meV_per_atom": 15, "magnetic_order": "none"}, "notes_on_the_results": {"notes": ["Every transition is moved up by 1.09 eV, which makes the least direct gap 5.71 eV, as in HSE06. That is also its band gap.", "The transition across r²SCAN's least direct gap, at the zone-boundary point k = (1, 0, 0), is forbidden or nearly so: its Kane energy 2|p|²/m is under 0.01 eV. The first transition at that point whose mean Kane energy is 1 eV or more lies 1.15 eV higher.", "Direct absorption that is under 1 per μm, but can still matter in a thick piece, begins at the least direct gap of 5.71 eV.", "Some polarisation reaches 1 per μm at 6.10 eV, and at 6.28 eV all of them do, a spread of 0.18 eV. The first polarisation lies along b and the last at 19° from a, 90° apart.", "Up to 13 eV, the mean ε₂, smoothed by 0.1 eV, has peaks of 8.5 at 6.7 eV, 5.6 at 9.2 eV and 4.0 at 11.8 eV.", "The remaining notes are on the crystal's structure and ground state.", "The crystal lies 15 meV per atom above another structure of this formula, one from our own calculations in space group P2_1/c."]}, "run_times": {"this_property": ["HSE06 single point with band energies (10 atoms, 48 k-points, bands at 7 k-points): 12 s on 16 vCPUs (AMD EPYC).", "r²SCAN single point with independent-particle optics (10 atoms, 5×5×5 k-mesh, 84 bands, k·p interpolation between the k-points): 35 s on 4 vCPUs (AMD EPYC).", "r²SCAN single point with independent-particle optics (10 atoms, 5×5×5 k-mesh, 1 k-point for the optics, 33 empty bands): 13 s on 4 vCPUs (AMD EPYC).", "Together these used 6.4 vCPU-minutes."]}}